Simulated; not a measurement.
{"step": "Ru(cod)* + O* → Ru(cyclo[CCH2CH2CHCHCH2CH2CH])* + OH*", "abbreviations": {"cod": "1,5-cyclooctadiene, C8H12"}, "face": "Ru(0001)", "about": "Part of a network of reactions for the thermal atomic layer deposition of Ru on itself. The slab was cut from the crystal at rev-vdW-DF2's lattice (a = 2.711, c = 4.276 Å), and is 6.4 Å thick, with its lowest 50% of atoms held. In rev-vdW-DF2's tests of this slab with Cl, CO and an adatom, a finer k-mesh than the energies' moved an energy of adsorption by up to 0.01 eV (0.5%), a wider cell (where the site was the same) by 0.01 eV (0.6%), and more held layers by 0.07 eV (3.3%), where the percentages are of those energies' mean size.", "method": "Plane-wave PAW DFT in our DFT code. rev-vdW-DF2 made the structures and vibrations, from starts that learned potentials proposed, and r²SCAN+rVV10, optB88-vdW and RPBE are single points on those structures. optB88-vdW is close kin to rev-vdW-DF2, so their agreement shows little, and RPBE has no dispersion, so it binds large fragments too weakly. A star marks what is adsorbed. Each fragment is alone in its cell on a clean face, where a film that grows is crowded and rough. Energies are electronic, with no zero-point energy unless they say so. The slab is Ru100, with its lowest 50 atoms held, in a cell of 1.59 nm² by 25 Å, with a dipole correction. Its k-mesh is 2×2 shifted for structures and 3×3 shifted for energies, which are extrapolated from a Gaussian smearing of 0.2 eV. Each energy had a search for lower electronic states. rev-vdW-DF2's also tested for a magnet, and the other methods have spin only where it found one. Wavenumbers are with the slab held still, so by the reduced mass the stretch of a bond to one of its atoms is too low, by up to about half where that atom is much the lighter. Reactants and products are each at their lowest found, and apart, from runs that aren't among those timed here. Atoms count as bonded within 1.22 times the sum of their covalent radii plus 0.1 Å, and hollows of different stacking aren't told apart.", "search": "The learned potential PET-MAD began 18 scans and 40 guesses with the bonds half made, and refined the lowest, which it also tried at 24 other places. Another learned potential climbed from 32 copies of the lowest tops. DFT tried 2 of the lowest paths, and a lower one may exist. Moves between sites and conformers are taken to be faster than the step. One calculator jumped between all these structures, which is the likely cause of any warning on its trajectory's energy.", "known_errors": ["Against 15 barriers of small molecules on Ru, Rh, Ir and NiAl, derived from measurements (three are those of functionals that match molecular beams, one of them RPBE), the mean absolute error was 0.41 eV (46% of the mean size) in rev-vdW-DF2, 0.50 (55%) in r²SCAN+rVV10, 0.35 (39%) in optB88-vdW and 0.16 (18%) in RPBE. On average rev-vdW-DF2 put the 7 from the gas 0.56 eV (77%) too low, the 5 splittings on the surface 0.29 eV (31%) too low and the 3 recombinations 0.28 eV (22%) too high. In rev-vdW-DF2, 29 differences between them of over 0.2 eV (0.87 on average) were 58% off, and 86% had the right sign. So rev-vdW-DF2 missed our pass mark (0.2 eV and 25%, with differences under 50% off and 85% right in sign). RPBE met it. Trends between faces are barely tested. No measured case had a halogen, a precursor or a large ligand, or was on Mo or a silicide.", "In all 26 whole reactions that were checked against tabulated enthalpies (of metal halides, carbonyls and RuO₄), all four methods put the way from the gaseous precursor to the film too far uphill, by a mean 1.6 to 1.9 eV a molecule (47% to 57% of the mean size). Their spread doesn't show this error, and how it's shared among the steps is unknown.", "A random 162 steps were searched again on PET-MAD alone, about three times as hard and from another seed. In rev-vdW-DF2 its top was over 0.1 eV lower (about 14% of a typical barrier) in 24, and that much higher in 11. Only 10 of the lower ones were converged saddles that lead to the products, and those were at most 0.5 eV lower.", "As a test of the program alone, VASP made r²SCAN+rVV10 single points on the same structures for 1099 steps of smaller fragments without spin. Its barriers differed from our DFT code's by a mean 0.004 eV (0.6% of their mean size), and by at most 0.03."], "outcome": "The top is a saddle that was converged on DFT's forces, with a negative curvature along its mode. DFT relaxations from its two sides gave the structures before and after it. Those could stop at 0.05 eV/Å, so either may be a shelf and no true minimum.", "top_above_the_reactants_eV": {"rev-vdW-DF2": 1.17, "r²SCAN+rVV10": 1.29, "optB88-vdW": 1.24, "RPBE": 1.29, "range": "0.12 eV, 10% of their mean size (0.12 eV without RPBE)"}, "reaction_energy_eV": {"rev-vdW-DF2": 0.25, "r²SCAN+rVV10": 0.25, "optB88-vdW": 0.34, "RPBE": 0.58, "range": "0.33 eV, 93% of their mean size (0.09 eV without RPBE)", "signs": "agree"}, "rates": {"about": "By transition-state theory, at kT/h over the highest in free energy of the top and the two sides, with no tunnelling, diffusion or count of equivalent paths. Where two fragments meet, a constant is per site, and is to be multiplied by both coverages. The adsorbate's atoms vibrate harmonically on a rigid slab, with imaginary modes and those under 50 cm⁻¹ raised to that, which understates the entropy of what is loosely bound.", "°C": [200, 300, 400], "forward": {"rev-vdW-DF2_zero_point_change_to_the_top_eV": -0.16, "rev-vdW-DF2_prefactor_over_the_top_at_300_°C_per_s": "3.4e+12", "log10_rate_constant_per_s": {"rev-vdW-DF2": [1.7, 3.7, 5.0], "r²SCAN+rVV10": [0.4, 2.6, 4.1], "optB88-vdW": [1.0, 3.1, 4.5], "RPBE": [0.4, 2.6, 4.1], "range": [1.3, 1.1, 0.9], "range_without_RPBE": [1.3, 1.1, 0.9]}}, "backward": {"rev-vdW-DF2_zero_point_change_to_the_top_eV": -0.1, "rev-vdW-DF2_prefactor_over_the_top_at_300_°C_per_s": "6.7e+12", "log10_rate_constant_per_s": {"rev-vdW-DF2": [4.0, 5.5, 6.6], "r²SCAN+rVV10": [2.7, 4.5, 5.7], "optB88-vdW": [4.3, 5.8, 6.8], "RPBE": [6.2, 7.4, 8.2], "range": [3.5, 2.9, 2.5], "range_without_RPBE": [1.6, 1.3, 1.1]}}}, "in_rev-vdW-DF2": {"apart": {"Ru(cod)*": "Ru to 3 Ru", "O*": "O to 3 Ru", "Ru(cyclo[CCH2CH2CHCHCH2CH2CH])*": "Ru to 3 Ru; C to 1 Ru; C to 2 Ru; H to 1 Ru", "OH*": "O to 3 Ru"}, "along_the_path": {"before": {"eV_against_the_top_on_the_structures_mesh": -1.22, "parting_C12–H13_Å": 1.11, "forming_H13–O22_Å": 2.58, "bonded": "Ru to 3 Ru; O to 3 Ru"}, "top": {"eV_against_the_top_on_the_structures_mesh": 0.0, "parting_C12–H13_Å": 1.4, "forming_H13–O22_Å": 1.28, "bonded": "Ru to 3 Ru; C to 1 Ru; O to 2 Ru"}, "after": {"eV_against_the_top_on_the_structures_mesh": -0.73, "parting_C12–H13_Å": 3.27, "forming_H13–O22_Å": 0.97, "bonded": "Ru to 3 Ru; H to 1 Ru; C to 1 Ru; O to 3 Ru"}}, "at_the_top": {"bonds_to_the_slab_Å": {"Ru1–Ru(s)": [2.38, 2.61, 2.65], "C12–Ru(s)": [2.26], "O22–Ru(s)": [2.06, 2.06]}, "own_bonds_Å": {"Ru1–C2": 2.16, "Ru1–C4": 2.19, "C2–C4": 1.42, "C4–C6": 1.52, "C6–C9": 1.56, "Ru1–C12": 2.12, "C9–C12": 1.53, "C12–H13": 1.4, "Ru1–C14": 2.16, "C12–C14": 1.44, "C14–C16": 1.52, "C2–C19": 1.51, "C16–C19": 1.54}, "bader_charge_e": -0.63, "bader_charges_e": {"Ru1": 0.37, "C2": -0.13, "C4": -0.11, "C6": 0.04, "C9": 0.04, "C12": -0.37, "C14": -0.12, "C16": 0.05, "C19": 0.06, "O22": -0.93}, "work_function_eV": {"clean": 5.29, "with_it": 4.52}, "d_band_centre_of_the_bonded_atoms_when_clean_eV": -1.46, "largest_move_of_a_slab_atom_Å": 0.14, "wavenumbers_cm-1": "1485i 49 69 86 118 123 155 175 200 241 263 290 302 323 350 360 431 470 488 509 540 644 681 734 759 773 803 824 841 872 915 950 959 983 1029 1043 1067 1115 1123 1160 1163 1206 1208 1214 1236 1277 1299 1314 1340 1346 1381 1416 1423 1436 1452 2593 2894 2900 2927 2957 2963 2972 2979 2991 2998 3039", "structure_Å": "Ru1 0.00 0.00 1.96; C2 0.88 0.13 3.93; H3 1.62 0.94 3.87; C4 1.30 -1.10 3.34; H5 2.32 -1.15 2.96; C6 0.64 -2.44 3.63; H7 1.35 -3.24 3.37; H8 0.47 -2.52 4.72; C9 -0.69 -2.73 2.88; H10 -1.38 -3.32 3.53; H11 -0.46 -3.45 2.05; C12 -1.43 -1.52 2.31; H13 -2.68 -1.95 1.87; C14 -1.73 -0.42 3.20; H15 -2.52 0.27 2.86; C16 -1.47 -0.44 4.69; H17 -1.42 -1.49 5.05; H18 -2.31 0.03 5.22; C19 -0.16 0.30 5.01; H20 0.24 -0.02 6.00; H21 -0.37 1.37 5.10; O22 -3.80 -2.49 1.53; Ru(s) -1.48 -1.15 0.09; Ru(s) 1.33 -1.17 0.04; Ru(s) -0.10 1.36 0.02; Ru(s) -2.83 -3.48 0.00; Ru(s) -4.17 -1.11 0.04"}}, "notes": ["Whatever has over nine atoms other than H is in a wider cell than the rest. Each energy is taken against its own cell's clean slab."], "run_times": ["a search for a fragment's poses with the learned potential PET-MAD (121 atoms): 933 s on 16 vCPUs (AMD EPYC).", "a search for a step's saddles with the learned potential PET-MAD (122 atoms): 3,379 s on 16 vCPUs (AMD EPYC).", "rev-vdW-DF2 search for a saddle and its ends in our DFT code, with the learned potential PET-MAD choosing the steps (122 atoms): 1,610 s on 16 vCPUs (AMD EPYC).", "rev-vdW-DF2 relaxation of a slab in our DFT code (100 atoms): 82 s on 16 vCPUs (AMD EPYC).", "rev-vdW-DF2 single point on a slab in our DFT code, with a search for lower electronic states, 3 runs (100 to 122 atoms): 47 to 1,054 s each on 16 vCPUs (AMD EPYC).", "r²SCAN+rVV10 single point on a slab in our DFT code, with a search for lower electronic states, 2 runs (100 to 122 atoms): 266 to 1,773 s each on 16 vCPUs (AMD EPYC, Intel Xeon).", "optB88-vdW single point on a slab in our DFT code, with a search for lower electronic states, 2 runs (100 to 122 atoms): 78 to 251 s each on 16 vCPUs (AMD EPYC, Intel Xeon).", "RPBE single point on a slab in our DFT code, with a search for lower electronic states, 2 runs (100 to 122 atoms): 54 to 109 s each on 16 vCPUs (AMD EPYC).", "searches for saddles and their ends with a learned potential, and not DFT (122 atoms): 17 s on one shared H100.", "rev-vdW-DF2 force constants of an adsorbate by finite differences in our DFT code, 4 runs (122 atoms): 1,213 to 3,050 s each on 16 vCPUs (AMD EPYC)."]}